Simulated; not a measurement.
{"formula": "TlPbHgCl5", "space_group": "C2/c", "property": "Bader charges", "method": {"name": "r²SCAN+rVV10, with Bader's analysis of the density", "program": "our DFT code", "known_error": "In our tests on over 100 crystals, our DFT code's and VASP's mean charges of an element differed by 0.01 e in the median, and by about 0.3 e at most, in perchlorates, where our DFT code's match a calculation with all the electrons."}, "notes": ["Sites are numbered by element in the order of the structure's list, and are given only where an element's atoms differ by 0.05 e or more.", "A Bader charge is not an oxidation state: in a salt it's usually smaller, and in an alloy it also counts how the atoms share the space.", "Our own script averages the atoms' charges, and gives any maximum of the density on a bond between two like atoms of a non-metal or metalloid to those atoms.", "The values leave out spin–orbit coupling.", "The remaining notes are on the crystal's structure and ground state.", "Without spin–orbit coupling, the gap in r²SCAN+rVV10 of a halide of Tl or Pb is typically about 10% too narrow."], "values": {"mean_charges_e": {"Tl": 0.78, "Pb": 1.34, "Hg": 0.9, "Cl": -0.61}, "charges_of_unlike_sites_e": {"Cl1": -0.68, "Cl2": -0.59, "Cl3": -0.59}, "mean_basin_volumes_Å3": {"Tl": 32.9, "Pb": 24.5, "Hg": 25.1, "Cl": 33.3}}, "structure": {"cell": {"a": 8.928, "b": 12.308, "c": 9.824, "beta": 111.42}, "sites": [["Tl", "4e", 0, 0.3529, 0.25], ["Pb", "4a", 0, 0, 0], ["Hg", "4e", 0, 0.6732, 0.25], ["Cl", "4e", 0, 0.108, 0.25], ["Cl", "8f", 0.1343, 0.2102, 0.6176], ["Cl", "8f", 0.1759, 0.4317, 0.9701]], "relaxed_in": "r²SCAN+rVV10", "starting_structure": "a calculated one from the Alexandria database"}, "ground_state": {"method": "r²SCAN+rVV10", "program": "our DFT code", "energy_above_hull_meV_per_atom": 87, "magnetic_order": "none"}, "run_times": {"this_property": ["Our DFT code, r²SCAN+rVV10 single point with Bader charges (16 atoms, 84 k-points): 13 s on 16 vCPUs (Intel Xeon)."]}}